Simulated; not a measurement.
{"formula": "ZnNi(CN)4", "space_group": "P4_2/mcm", "property": "phonon spectrum", "method": {"name": "harmonic phonons by finite displacements in r²SCAN", "program": "Our DFT code for the forces and phonopy 4.13 for the interpolation, with our own scripts for the force constants and sums", "known_error": "In our tests of r²SCAN, 11 of 136 crystals with a measured structure had an imaginary mode, and in 7 crystals whose lowest mode was at 20i to 73i cm⁻¹, VASP's lay within 9 cm⁻¹ of it."}, "notes": ["The force constants are from frozen waves at 8 distinct wavevectors, on a superlattice that is at least 14 Å across.", "The LO–TO splitting is from Born charges and ε∞ found by perturbation theory in our DFT code with r²SCAN.", "The zone's boundary is listed only where a wave doubles the cell.", "The dispersion's lines are in the reciprocal axes of the conventional cell, and run from Γ up to the wave that doubles the primitive cell. A point with * is interpolated, which is least sure for the lowest branches, and can make a real mode imaginary. At ζ = 0 the longitudinal modes have their shift for that direction.", "A negative frequency is an imaginary one.", "The remaining notes are on the crystal's structure and ground state.", "The gap in r²SCAN is typically 20 to 30% too narrow, by our tests."], "values": {"has_imaginary_modes": null, "highest_frequency_cm-1": 2275, "optical_frequencies_at_gamma_cm-1": [52, 52, 66, 66, 95, 109, 109, 123, 137, 137, 148, 154, 181, 181, 183, 188, 199, 199, 201, 208, 226, 246, 246, 252, 278, 324, 331, 331, 340, 353, 353, 421, 426, 477, 477, 477, 484, 484, 490, 518, 519, 557, 557, 563, 564, 598, 598, 602, 604, 2228, 2228, 2231, 2241, 2241, 2249, 2272, 2274], "frequencies_at_zone_boundary_cm-1": {"Z": [-3, -3, 43, 43, 70, 70, 92, 92, 106, 106, 107, 107, 150, 150, 172, 172, 174, 174, 199, 199, 199, 199, 223, 223, 246, 246, 268, 268, 332, 332, 333, 333, 352, 352, 423, 423, 478, 478, 483, 483, 490, 490, 519, 519, 557, 557, 564, 564, 598, 598, 603, 603, 2228, 2228, 2241, 2241, 2248, 2248, 2273, 2273], "M": [14, 25, 25, 56, 56, 63, 64, 64, 101, 128, 128, 130, 137, 137, 144, 167, 182, 189, 189, 199, 202, 215, 216, 216, 248, 248, 249, 281, 322, 335, 335, 336, 354, 354, 419, 423, 478, 478, 478, 484, 484, 486, 516, 517, 559, 559, 560, 564, 600, 600, 602, 603, 2230, 2231, 2231, 2236, 2244, 2244, 2272, 2275], "A": [23, 23, 51, 51, 70, 70, 78, 78, 92, 92, 116, 116, 153, 153, 154, 154, 183, 183, 190, 190, 210, 210, 215, 215, 248, 248, 268, 268, 330, 330, 338, 338, 353, 353, 421, 421, 479, 479, 482, 482, 484, 484, 517, 517, 559, 559, 562, 562, 600, 600, 602, 602, 2231, 2231, 2233, 2233, 2244, 2244, 2273, 2273], "X": [36, 45, 46, 53, 61, 80, 108, 114, 115, 120, 124, 126, 142, 143, 151, 154, 175, 181, 182, 190, 192, 199, 201, 213, 214, 255, 261, 264, 324, 333, 338, 339, 361, 362, 422, 423, 477, 480, 484, 484, 495, 496, 515, 517, 555, 558, 561, 567, 597, 598, 600, 601, 2228, 2231, 2231, 2242, 2243, 2253, 2271, 2271], "R": [37, 37, 42, 42, 103, 103, 109, 109, 116, 116, 124, 124, 142, 142, 151, 151, 154, 154, 182, 182, 196, 196, 212, 212, 245, 245, 260, 260, 332, 332, 335, 335, 362, 362, 423, 423, 478, 478, 484, 484, 496, 496, 516, 516, 556, 556, 564, 564, 599, 599, 600, 600, 2230, 2230, 2234, 2234, 2250, 2250, 2271, 2271]}, "dispersion_cm-1": {"(ζ, 0, 0)": {"ζ = 0": [0, 0, 0, 52, 53, 66, 66, 95, 109, 109, 123, 137, 137, 148, 154, 181, 181, 183, 188, 199, 201, 208, 211, 226, 246, 252, 257, 278, 324, 331, 331, 340, 353, 353, 421, 426, 477, 477, 479, 484, 490, 491, 518, 519, 557, 557, 563, 564, 598, 598, 602, 604, 2228, 2231, 2239, 2241, 2241, 2249, 2272, 2274], "ζ = 1/4*": [23, 34, 48, 50, 84, 84, 87, 89, 96, 105, 126, 135, 144, 144, 160, 168, 174, 177, 188, 192, 194, 201, 208, 209, 244, 257, 259, 266, 328, 329, 335, 339, 357, 358, 422, 425, 477, 479, 480, 487, 489, 493, 517, 518, 558, 559, 562, 562, 598, 599, 600, 602, 2230, 2230, 2235, 2240, 2242, 2252, 2271, 2273], "ζ = 1/2": [36, 45, 46, 53, 61, 80, 108, 114, 115, 120, 124, 126, 142, 143, 151, 154, 175, 181, 182, 190, 192, 199, 201, 213, 214, 255, 261, 264, 324, 333, 338, 339, 361, 362, 422, 423, 477, 480, 484, 484, 495, 496, 515, 517, 555, 558, 561, 567, 597, 598, 600, 601, 2228, 2231, 2231, 2242, 2243, 2253, 2271, 2271]}, "(ζ, ζ, 0)": {"ζ = 0": [0, 0, 0, 52, 53, 66, 66, 95, 109, 109, 123, 137, 137, 148, 154, 181, 181, 183, 188, 199, 201, 208, 211, 226, 246, 252, 257, 278, 324, 331, 331, 340, 353, 353, 421, 426, 477, 477, 479, 484, 490, 491, 518, 519, 557, 557, 563, 564, 598, 598, 602, 604, 2228, 2231, 2239, 2241, 2241, 2249, 2272, 2274], "ζ = 1/4": [13, 36, 43, 51, 66, 91, 92, 104, 110, 112, 118, 124, 141, 149, 154, 156, 163, 172, 187, 194, 196, 197, 210, 227, 247, 251, 259, 267, 331, 331, 335, 335, 352, 362, 422, 423, 478, 479, 482, 484, 484, 497, 516, 518, 557, 558, 562, 564, 599, 599, 600, 603, 2229, 2229, 2234, 2238, 2242, 2251, 2272, 2273], "ζ = 1/2": [14, 25, 25, 56, 56, 63, 64, 64, 101, 128, 128, 130, 137, 137, 144, 167, 182, 189, 189, 199, 202, 215, 216, 216, 248, 248, 249, 281, 322, 335, 335, 336, 354, 354, 419, 423, 478, 478, 478, 484, 484, 486, 516, 517, 559, 559, 560, 564, 600, 600, 602, 603, 2230, 2231, 2231, 2236, 2244, 2244, 2272, 2275]}, "(0, 0, ζ)": {"ζ = 0": [0, 0, 0, 52, 52, 66, 66, 95, 109, 109, 123, 137, 137, 148, 154, 181, 181, 183, 188, 199, 199, 208, 217, 226, 246, 246, 252, 280, 324, 331, 331, 340, 353, 353, 421, 426, 477, 477, 484, 484, 490, 491, 518, 519, 557, 557, 563, 564, 598, 598, 603, 604, 2228, 2228, 2241, 2241, 2247, 2249, 2272, 2274], "ζ = 1/4*": [-2, -2, 47, 47, 48, 69, 69, 98, 108, 108, 116, 129, 143, 143, 161, 177, 177, 184, 191, 199, 199, 205, 219, 225, 246, 246, 257, 277, 327, 332, 332, 338, 353, 353, 422, 425, 478, 478, 484, 484, 490, 490, 518, 519, 557, 557, 563, 564, 598, 598, 603, 604, 2228, 2228, 2241, 2241, 2247, 2249, 2272, 2274], "ζ = 1/2": [-3, -3, 43, 43, 70, 70, 92, 92, 106, 106, 107, 107, 150, 150, 172, 172, 174, 174, 199, 199, 199, 199, 223, 223, 246, 246, 268, 268, 332, 332, 333, 333, 352, 352, 423, 423, 478, 478, 483, 483, 490, 490, 519, 519, 557, 557, 564, 564, 598, 598, 603, 603, 2228, 2228, 2241, 2241, 2248, 2248, 2273, 2273]}}, "density_of_states": {"bin_width_cm-1": 200, "percent_of_modes": [35, 21, 27, 3, 0, 0, 0, 0, 0, 0, 0, 13], "percent_imaginary": "<0.1"}, "mean_frequency_cm-1": null, "zero_point_energy_meV_per_atom": null, "vibrational_entropy_J_per_K_mol_atoms": null, "isochoric_heat_capacity_J_per_K_mol_atoms": null}, "measured": ["Measured: highest zone-centre phonon 2214 cm⁻¹ (powder, Raman spectroscopy)."], "structure": {"cell": {"a": 5.231, "c": 12.982}, "sites": [["Zn", "2b", 0, 0, 0.25], ["Ni", "2c", 0.5, 0.5, 0], ["C", "8o", 0.3242, 0.3242, 0.0989], ["N", "8o", 0.2108, 0.2108, 0.1603]], "relaxed_in": "r²SCAN", "starting_structure": "a calculated one from the Open Quantum Materials Database"}, "ground_state": {"method": "r²SCAN", "program": "our DFT code", "energy_above_hull_meV_per_atom": 239, "magnetic_order": "none"}, "notes_on_the_results": {"notes": ["It isn't settled whether any mode is imaginary. The lowest calculated mode is 3i cm⁻¹ at Z. That mode's stiffness is within the calculation's noise of zero. It has 37% of its kinetic energy on Zn, 29% on N, 18% on C and 16% on Ni, and moves the atoms mostly perpendicular to c.", "The optical frequencies at Γ are without the shift of the longitudinal modes, which takes none above the highest.", "The sums over the modes don't count as values, since they need every mode to be real, which is in doubt. The sums over the zone give a mean frequency of 560 cm⁻¹, a zero-point energy of 104.1 meV per atom, and at 298 K an entropy of 21.6 and a heat capacity of 17.6 J/(K·mol of atoms). The lowest gap in the spectrum runs from 281 to 322 cm⁻¹."]}, "run_times": {"this_property": ["Our DFT code, r²SCAN single point (20 atoms, 64 k-points): 23 s on 4 vCPUs (AMD EPYC).", "Our DFT code, r²SCAN single point, 28 runs: from 10 s (20 atoms, 64 k-points) to 35 s (40 atoms, 32 k-points) on 16 vCPUs (AMD EPYC), summing to 11 min.", "Our DFT code, r²SCAN single point, 35 runs: from 20 s (40 atoms, 32 k-points) to 86 s (80 atoms, 16 k-points) on 16 vCPUs, summing to 28 min.", "Our DFT code, r²SCAN DFPT permittivity and Born charges with their ground state (20 atoms, 32 k-points, further k-points of its own for the field's response): 9 s on 16 vCPUs (AMD EPYC).", "phonopy, phonon spectrum and thermal properties from given force constants (20 atoms): 3 s on 4 vCPUs (AMD EPYC).", "phonopy, phonon density of states from given force constants (20 atoms): 2 s on 4 vCPUs (AMD EPYC).", "phonopy, phonon dispersion from given force constants (20 atoms): 2 s on 4 vCPUs (AMD EPYC).", "Together these used 10 vCPU-hours."]}}